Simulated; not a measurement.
{"formula": "AgAu2Zn", "space_group": "Imm2", "property": "Bader charges", "method": {"name": "r²SCAN, with Bader's analysis of the density", "program": "our DFT code", "known_error": "In our tests on over 100 crystals, our DFT code's and VASP's mean charges of an element differed by 0.01 e in the median, and by about 0.3 e at most, in perchlorates, where our DFT code's match a calculation with all the electrons."}, "notes": ["A Bader charge is not an oxidation state: in a salt it's usually smaller, and in an alloy it also counts how the atoms share the space.", "Our own script averages the atoms' charges, and gives any maximum of the density on a bond between two like atoms of a non-metal or metalloid to those atoms.", "Electrons between the atoms, as in an electride, count as an atom's unless the density has a maximum there.", "The values leave out spin–orbit coupling."], "values": {"mean_charges_e": {"Ag": 0.14, "Au": -0.37, "Zn": 0.61}, "mean_basin_volumes_Å3": {"Ag": 15.8, "Au": 19.3, "Zn": 12.1}}, "structure": {"cell": {"a": 3.831, "b": 4.154, "c": 8.35}, "sites": [["Ag", "2a", 0, 0, 0], ["Au", "2a", 0, 0, 0.48], ["Au", "2b", 0, 0.5, 0.2392], ["Zn", "2b", 0, 0.5, 0.7441]], "relaxed_in": "r²SCAN", "starting_structure": "a calculated one from the Alexandria database"}, "ground_state": {"method": "r²SCAN", "program": "our DFT code", "energy_above_hull_meV_per_atom": 35, "magnetic_order": "none"}, "notes_on_the_results": {"notes": ["The remaining notes are on the crystal's structure and ground state.", "The crystal lies 35 meV per atom above another structure of this formula, one built by analogy with a form of CuAgAu₂, in space group P4/mmm."]}, "run_times": {"this_property": ["Our DFT code, r²SCAN single point with Bader charges (4 atoms, 3,072 k-points): 83 s on 4 vCPUs (Intel Xeon)."]}}